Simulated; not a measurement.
{"formula": "ZrO2", "space_group": "P2_1/c", "property": "relaxed structure and ground state", "method": {"name": "PBE", "program": "dft", "in_general": "The crystal is relaxed with density functional theory in a plane-wave PAW code, using PBE, a GGA functional, with spin. DFT starts from a learned potential's guess (PET-MAD or PET-OMat) where that lies near the starting structure, and from the starting structure too where the guess goes far. A few collinear magnetic orders are tried wherever a moment survives, and the relaxation keeps the starting symmetry unless such an order lowers it. All this is at 0 K, for perfectly ordered crystals, without zero-point energy, spin–orbit coupling, a Hubbard U or long-range dispersion forces."}, "values": {"volume_Å3_per_atom": 12.02, "density_g_per_cm3": 5.67, "formation_energy_eV_per_atom": -3.419, "band_gap_eV": 3.65, "least_direct_gap_eV": 3.69, "magnetic_order": "none"}, "structure": {"cell": {"a": 5.19, "b": 5.242, "c": 5.379, "beta": 99.68}, "sites": [["Zr", "4e", 0.2243, 0.0438, 0.29], ["O", "4e", 0.0489, 0.7433, 0.5245], ["O", "4e", 0.4351, 0.1738, 0.6499]], "relaxed_in": "PBE", "starting_structure": "a measured one from the Crystallography Open Database", "before_relaxation": {"space_group": "P2_1/c", "cell": {"a": 5.148, "b": 5.21, "c": 5.316, "beta": 99.21}, "sites": [["Zr", "4e", 0.2247, 0.0399, 0.2909], ["O", "4e", 0.051, 0.7401, 0.522], ["O", "4e", 0.432, 0.171, 0.658]]}}, "measured": ["Measured at 298 K: a = 5.148 Å, b = 5.210 Å, c = 5.316 Å and β = 99.21° (Suzuki-Muresan et al., Journal of Applied Crystallography, 2010; COD 2300296). The relaxed volume is 2.5% larger. In the measured cell, the relaxed fractional coordinates put every atom within 0.05 Å of its measured place."], "notes_on_the_results": {"notes": ["Relaxed ZrO₂: space group P2_1/c, 12 atoms in the primitive cell, 12.02 Å³ per atom, 5.67 g/cm³", "Neighbours: Zr has 7 O at 2.06 to 2.30 Å. O1 has 4 Zr (2 at 2.17, 1 at 2.27 and 1 at 2.30 Å). O2 has 3 Zr (1 at 2.06, 1 at 2.08 and 1 at 2.17 Å). The shortest Zr–Zr distance is 3.37 Å.", "Formation energy: −3.419 eV per atom, from hcp Zr (space group P6_3/mmc) and O₂ molecules.", "Magnetism: no moments survive from a start with parallel spins.", "Band gap (PBE): 3.65 eV, indirect, from Γ to the zone-boundary point k = (0.5, 0, 0). The least direct gap is 3.69 eV, at a point near k = (0.44, 0, 0.11). Here k is in the reciprocal axes of the conventional cell."]}, "run_times": {"this_calculation": ["PBE single point, 2 runs (12 atoms): 12 s (72 k-points, spin-polarised) and 14 s (280 k-points) on 4 vCPUs (Intel Xeon).", "PBE relaxation (12 atoms, 72 k-points, 8 steps): 33 s on 4 vCPUs (Intel Xeon).", "PBE single point with band energies, 2 runs (12 atoms, 72 k-points): 3 s (bands at 23 k-points) and 7 s (bands at 134 k-points) on 4 vCPUs (AMD EPYC).", "Together these used 4.6 vCPU-minutes."]}}